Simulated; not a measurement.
{"series": "Clean interfaces of monoclinic HfO₂, by the electrode", "what_changes": "the electrode", "about": "These values are gathered from the members' own records, and the series may have further members that aren't given here. A pair of members is compared in the methods that have both. The methods disagree on it if two put it in opposite orders, each by more than any stated margin, and it's otherwise too close to tell if one is within that margin. Signs are counted likewise. A percentage is null where the mean size is within the margin. Agreement between methods doesn't show that they're right.", "quantities": [{"quantity": "the barrier for electrons, in eV", "methods_and_checks": ["Plane-wave PAW DFT, with waves that fade out about a cutoff of 510 eV and end at 561, a shifted 2×2×1 k-mesh and 0.2 eV of Gaussian smearing, extrapolated to none. The meta-GGA r²SCAN relaxed all the atoms. The screened hybrid HSE06, the meta-GGA LAK and the GGA PBEsol are single points on its structures. Each functional's last run had a search for lower electronic states, and a free spin unless a note says otherwise. A hybrid gives the oxide the widest gap of these, and is the least suited to the metal. The oxide's band edges are its bulk's in the same functional, lined up by the potential at its inner atoms. Against 10 measured barriers for electrons, in stacks with stoichiometric interfaces, HSE06 was 1.34 eV off on average (42% of their size), mostly too low. That failed our check, as it did no better between like cases than predicting no change. Against 8 measured barriers for electrons, in stacks with oxidised interfaces, HSE06 was 0.80 eV off on average (25% of their size), mostly too low. That failed our check, as it did no better between like cases than predicting no change. A defect's shift of the barrier had the measured sign in 9 of 9 cases in HSE06, as a median over sites, though 7 of those medians were under 0.1 eV. No formation energy or size of a shift was checked."], "members": [{"member": "Mo(110) with 5.6 more O per nm², on the oxide's (010) face, interface 1", "HSE06": 1.72, "LAK": 1.47, "r²SCAN": 1.32, "PBEsol": 1.06}, {"member": "Mo(110) with 5.6 more O per nm², on the oxide's (010) face, interface 2", "HSE06": 1.6, "LAK": 1.36, "r²SCAN": 1.21, "PBEsol": 0.95}, {"member": "Mo(110), on the oxide's (010) face, interface 1", "HSE06": 1.49, "LAK": 1.26, "r²SCAN": 1.12, "PBEsol": 0.87}, {"member": "Mo(110), on the oxide's (010) face, interface 2", "HSE06": 1.5, "LAK": 1.28, "r²SCAN": 1.14, "PBEsol": 0.9}, {"member": "Pt(111), on the oxide's (010) face, interface 1", "note": "With a free spin HSE06 makes a false magnet of this electrode (0.34 μB on its average atom), so its values here have no spin. With a free spin LAK makes a false magnet of this electrode (0.29 μB on its average atom), so its values here have no spin.", "HSE06": 2.74, "LAK": 2.38, "r²SCAN": 2.26, "PBEsol": 1.93}, {"member": "Pt(111), on the oxide's (010) face, interface 2", "note": "With a free spin HSE06 makes a false magnet of this electrode (0.34 μB on its average atom), so its values here have no spin. With a free spin LAK makes a false magnet of this electrode (0.29 μB on its average atom), so its values here have no spin.", "HSE06": 2.59, "LAK": 2.23, "r²SCAN": 2.11, "PBEsol": 1.79}, {"member": "TaC(001), on the oxide's (001) face, interface 1", "note": "The electrode has drawn O outwards, so that the oxide's outer layers are rebuilt and have O vacancies of their own. "}, {"member": "TaC(001), on the oxide's (001) face, interface 2", "note": "The electrode has drawn O outwards, so that the oxide's outer layers are rebuilt and have O vacancies of their own. "}, {"member": "TaN(001), on the oxide's (001) face, interface 1", "note": "The clean oxide has filled states of its own in its gap, 0.5 eV under the Fermi level in r²SCAN. The electrode has drawn O outwards, so that the oxide's outer layers are rebuilt and have O vacancies of their own. ", "LAK": 0.7}, {"member": "TaN(001), on the oxide's (001) face, interface 2", "note": "The clean oxide has filled states of its own in its gap, 0.5 eV under the Fermi level in r²SCAN. The electrode has drawn O outwards, so that the oxide's outer layers are rebuilt and have O vacancies of their own. ", "HSE06": 0.71, "LAK": 0.48, "r²SCAN": 0.44, "PBEsol": 0.3}, {"member": "TiN(001) with 3.7 more O per nm², on the oxide's (010) face, interface 1", "HSE06": 1.96, "LAK": 1.81, "r²SCAN": 1.71, "PBEsol": 1.47}, {"member": "TiN(001) with 3.7 more O per nm², on the oxide's (010) face, interface 2", "HSE06": 1.96, "LAK": 1.81, "r²SCAN": 1.71, "PBEsol": 1.47}, {"member": "TiN(001) with 7.5 more O per nm², on the oxide's (010) face, interface 1", "HSE06": 2.23, "LAK": 2.04, "r²SCAN": 1.93, "PBEsol": 1.67}, {"member": "TiN(001) with 7.5 more O per nm², on the oxide's (010) face, interface 2", "HSE06": 2.23, "LAK": 2.04, "r²SCAN": 1.93, "PBEsol": 1.68}, {"member": "TiN(001), on the oxide's (010) face, interface 1", "note": "The clean oxide has filled states of its own in its gap, 0.6 eV under the Fermi level in r²SCAN. The electrode has drawn O outwards, so that the oxide's outer layers are rebuilt and have O vacancies of their own. "}, {"member": "TiN(001), on the oxide's (010) face, interface 2", "note": "The clean oxide has filled states of its own in its gap, 0.6 eV under the Fermi level in r²SCAN. The electrode has drawn O outwards, so that the oxide's outer layers are rebuilt and have O vacancies of their own. "}, {"member": "TiN(111), on the oxide's (001) face, interface 1", "note": "In PBEsol the oxide's inner atoms hold a little charge at the Fermi level, in the tails of the electrode's states or in states of their own.", "HSE06": 0.73, "r²SCAN": 0.5, "PBEsol": 0.34}, {"member": "TiN(111), on the oxide's (001) face, interface 2", "note": "In PBEsol the oxide's inner atoms hold a little charge at the Fermi level, in the tails of the electrode's states or in states of their own.", "HSE06": 1.21, "r²SCAN": 0.93, "PBEsol": 0.72}, {"member": "Ti₃AlC(001), on the oxide's (001) face, interface 1", "note": "In PBEsol the oxide's inner atoms hold a little charge at the Fermi level, in the tails of the electrode's states or in states of their own. With a free spin HSE06 makes a false magnet of this electrode (0.12 μB on its average atom), so its values here have no spin.", "HSE06": 0.85, "LAK": 0.69, "r²SCAN": 0.57, "PBEsol": 0.41}, {"member": "Ti₃AlC(001), on the oxide's (001) face, interface 2", "note": "In PBEsol the oxide's inner atoms hold a little charge at the Fermi level, in the tails of the electrode's states or in states of their own. With a free spin HSE06 makes a false magnet of this electrode (0.12 μB on its average atom), so its values here have no spin.", "LAK": 0.7, "PBEsol": 0.41}, {"member": "W(110) with 5.6 more O per nm², on the oxide's (010) face, interface 1", "HSE06": 1.46, "LAK": 1.19, "r²SCAN": 1.08, "PBEsol": 0.84}, {"member": "W(110) with 5.6 more O per nm², on the oxide's (010) face, interface 2", "HSE06": 1.95, "LAK": 1.65, "r²SCAN": 1.51, "PBEsol": 1.22}, {"member": "W(110), on the oxide's (010) face, interface 1", "HSE06": 1.43, "LAK": 1.17, "r²SCAN": 1.04}, {"member": "W(110), on the oxide's (010) face, interface 2", "HSE06": 1.84, "LAK": 1.6, "r²SCAN": 1.45, "PBEsol": 1.17}]}, {"quantity": "the barrier for holes, in eV", "methods_and_checks": ["Plane-wave PAW DFT, with waves that fade out about a cutoff of 510 eV and end at 561, a shifted 2×2×1 k-mesh and 0.2 eV of Gaussian smearing, extrapolated to none. The meta-GGA r²SCAN relaxed all the atoms. The screened hybrid HSE06, the meta-GGA LAK and the GGA PBEsol are single points on its structures. Each functional's last run had a search for lower electronic states, and a free spin unless a note says otherwise. A hybrid gives the oxide the widest gap of these, and is the least suited to the metal. The oxide's band edges are its bulk's in the same functional, lined up by the potential at its inner atoms. Against 10 measured barriers for electrons, in stacks with stoichiometric interfaces, HSE06 was 1.34 eV off on average (42% of their size), mostly too low. That failed our check, as it did no better between like cases than predicting no change. Against 8 measured barriers for electrons, in stacks with oxidised interfaces, HSE06 was 0.80 eV off on average (25% of their size), mostly too low. That failed our check, as it did no better between like cases than predicting no change. A defect's shift of the barrier had the measured sign in 9 of 9 cases in HSE06, as a median over sites, though 7 of those medians were under 0.1 eV. No formation energy or size of a shift was checked."], "members": [{"member": "Mo(110) with 5.6 more O per nm², on the oxide's (010) face, interface 1", "HSE06": 3.96, "LAK": 3.34, "r²SCAN": 3.26, "PBEsol": 2.92}, {"member": "Mo(110) with 5.6 more O per nm², on the oxide's (010) face, interface 2", "HSE06": 4.08, "LAK": 3.45, "r²SCAN": 3.37, "PBEsol": 3.03}, {"member": "Mo(110), on the oxide's (010) face, interface 1", "HSE06": 4.2, "LAK": 3.54, "r²SCAN": 3.47, "PBEsol": 3.1}, {"member": "Mo(110), on the oxide's (010) face, interface 2", "LAK": 3.53, "r²SCAN": 3.44, "PBEsol": 3.08}, {"member": "Pt(111), on the oxide's (010) face, interface 1", "note": "With a free spin HSE06 makes a false magnet of this electrode (0.34 μB on its average atom), so its values here have no spin. With a free spin LAK makes a false magnet of this electrode (0.29 μB on its average atom), so its values here have no spin.", "HSE06": 2.94, "LAK": 2.42, "r²SCAN": 2.32, "PBEsol": 2.05}, {"member": "Pt(111), on the oxide's (010) face, interface 2", "note": "With a free spin HSE06 makes a false magnet of this electrode (0.34 μB on its average atom), so its values here have no spin. With a free spin LAK makes a false magnet of this electrode (0.29 μB on its average atom), so its values here have no spin.", "HSE06": 3.09, "LAK": 2.57, "r²SCAN": 2.47, "PBEsol": 2.19}, {"member": "TaC(001), on the oxide's (001) face, interface 1", "note": "The electrode has drawn O outwards, so that the oxide's outer layers are rebuilt and have O vacancies of their own. "}, {"member": "TaC(001), on the oxide's (001) face, interface 2", "note": "The electrode has drawn O outwards, so that the oxide's outer layers are rebuilt and have O vacancies of their own. ", "HSE06": 4.69, "LAK": 4.06, "r²SCAN": 3.9, "PBEsol": 3.45}, {"member": "TaN(001), on the oxide's (001) face, interface 1", "note": "The clean oxide has filled states of its own in its gap, 0.5 eV under the Fermi level in r²SCAN. The electrode has drawn O outwards, so that the oxide's outer layers are rebuilt and have O vacancies of their own. ", "HSE06": 4.72, "LAK": 4.11, "r²SCAN": 3.93, "PBEsol": 3.5}, {"member": "TaN(001), on the oxide's (001) face, interface 2", "note": "The clean oxide has filled states of its own in its gap, 0.5 eV under the Fermi level in r²SCAN. The electrode has drawn O outwards, so that the oxide's outer layers are rebuilt and have O vacancies of their own. ", "HSE06": 4.97, "LAK": 4.32, "r²SCAN": 4.14, "PBEsol": 3.67}, {"member": "TiN(001) with 3.7 more O per nm², on the oxide's (010) face, interface 1", "HSE06": 3.72, "LAK": 2.99, "r²SCAN": 2.87, "PBEsol": 2.5}, {"member": "TiN(001) with 3.7 more O per nm², on the oxide's (010) face, interface 2", "HSE06": 3.72, "LAK": 2.99, "r²SCAN": 2.87, "PBEsol": 2.5}, {"member": "TiN(001) with 7.5 more O per nm², on the oxide's (010) face, interface 1", "HSE06": 3.45, "LAK": 2.76, "r²SCAN": 2.65, "PBEsol": 2.3}, {"member": "TiN(001) with 7.5 more O per nm², on the oxide's (010) face, interface 2", "HSE06": 3.45, "LAK": 2.76, "r²SCAN": 2.65, "PBEsol": 2.3}, {"member": "TiN(001), on the oxide's (010) face, interface 1", "note": "The clean oxide has filled states of its own in its gap, 0.6 eV under the Fermi level in r²SCAN. The electrode has drawn O outwards, so that the oxide's outer layers are rebuilt and have O vacancies of their own. ", "HSE06": 4.67, "LAK": 3.98, "r²SCAN": 3.81, "PBEsol": 3.33}, {"member": "TiN(001), on the oxide's (010) face, interface 2", "note": "The clean oxide has filled states of its own in its gap, 0.6 eV under the Fermi level in r²SCAN. The electrode has drawn O outwards, so that the oxide's outer layers are rebuilt and have O vacancies of their own. ", "HSE06": 4.63, "LAK": 3.91, "r²SCAN": 3.79, "PBEsol": 3.37}, {"member": "TiN(111), on the oxide's (001) face, interface 1", "note": "In PBEsol the oxide's inner atoms hold a little charge at the Fermi level, in the tails of the electrode's states or in states of their own.", "HSE06": 4.95, "LAK": 4.22, "r²SCAN": 4.09, "PBEsol": 3.63}, {"member": "TiN(111), on the oxide's (001) face, interface 2", "note": "In PBEsol the oxide's inner atoms hold a little charge at the Fermi level, in the tails of the electrode's states or in states of their own.", "HSE06": 4.47, "LAK": 3.76, "r²SCAN": 3.65, "PBEsol": 3.26}, {"member": "Ti₃AlC(001), on the oxide's (001) face, interface 1", "note": "In PBEsol the oxide's inner atoms hold a little charge at the Fermi level, in the tails of the electrode's states or in states of their own. With a free spin HSE06 makes a false magnet of this electrode (0.12 μB on its average atom), so its values here have no spin.", "HSE06": 4.83, "LAK": 4.11, "r²SCAN": 4.02, "PBEsol": 3.56}, {"member": "Ti₃AlC(001), on the oxide's (001) face, interface 2", "note": "In PBEsol the oxide's inner atoms hold a little charge at the Fermi level, in the tails of the electrode's states or in states of their own. With a free spin HSE06 makes a false magnet of this electrode (0.12 μB on its average atom), so its values here have no spin.", "LAK": 4.1, "PBEsol": 3.57}, {"member": "W(110) with 5.6 more O per nm², on the oxide's (010) face, interface 1", "HSE06": 4.23, "LAK": 3.62, "r²SCAN": 3.5, "PBEsol": 3.14}, {"member": "W(110) with 5.6 more O per nm², on the oxide's (010) face, interface 2", "HSE06": 3.73, "LAK": 3.15, "r²SCAN": 3.07, "PBEsol": 2.76}, {"member": "W(110), on the oxide's (010) face, interface 1", "HSE06": 4.25, "LAK": 3.63, "r²SCAN": 3.54, "PBEsol": 3.19}, {"member": "W(110), on the oxide's (010) face, interface 2", "HSE06": 3.84, "LAK": 3.21, "r²SCAN": 3.14, "PBEsol": 2.8}]}]}